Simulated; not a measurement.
{"formula": "La6Cu5Al", "space_group": "Cmmm", "property": "relaxed structure and formation energy", "method": {"name": "r²SCAN", "program": "dft", "known_error": "On alloys and other crystals with few anions or none in our tests, it missed measured formation enthalpies by 0.05 eV per atom and volumes by 1.5% on average. Its competing phases and elements may have used any of our builds. Put on one zero, their energies agreed within 0.13 meV per atom in nine of ten, but about one magnetic run in fifty ended in another state."}, "notes": ["A learned potential took the relaxation's first steps, and DFT finished it. No distortion of lower symmetry was looked for, except any that an order of spins or orbitals brings, so the crystal may be unstable against one.", "The hull is built from a list of measured and predicted phases of these elements, in the same method. Most of those were relaxed by a learned potential and then loosely by DFT, which in a few left the potential's cell as it was.", "In our tests the cohesive energies of 22 transition metals missed by 0.4 eV per atom on average, and a compound carries its elements' errors in proportion.", "The states at the Fermi level are averaged over about 0.1 eV.", "A label such as La1 counts that element's sites, in the structure's order.", "The formation energy is relative to double hcp La, fcc Cu and fcc Al.", "Our list of phases has no other structure of this formula, so none was compared."], "values": {"formation_energy_eV_per_atom": -0.151, "energy_above_hull_meV_per_atom": 61, "cohesive_energy_eV_per_atom": 4.04, "band_gap_eV": 0.0, "states_at_fermi_level_per_eV_per_atom": 0.74, "unenhanced_sommerfeld_coefficient_mJ_per_K2_per_mol_of_atoms": 1.75, "density_g_per_cm3": 6.6, "volume_Å3_per_atom": 24.7, "magnetic_order": "none", "dimensions_of_bonding": 3, "is_polar": false, "nearest_neighbours_Å": {"La–Cu": 3.02, "La–Al": 3.24}, "neighbours": {"La1": "6 Cu (2 at 3.02, 2 at 3.07 and 2 at 3.14 Å), 2 Al at 3.24 Å and 5 La (1 at 3.44 and 4 at 3.71 Å)", "La2": "7 Cu at 3.13 to 3.40 Å, 1 Al at 3.26 Å and 6 La at 3.51 to 3.77 Å", "Cu1": "8 La (4 at 3.07 and 4 at 3.29 Å)", "Cu2": "8 La (2 at 3.13, 2 at 3.14 and 4 at 3.17 Å)", "Cu3": "8 La (2 at 3.02, 4 at 3.17 and 2 at 3.40 Å) and 2 Al at 3.40 Å", "Al": "8 La (4 at 3.24 and 4 at 3.26 Å) and 4 Cu at 3.40 Å"}, "shortest_distances_of_other_pairs_Å": {"Cu–Cu": 3.62}, "lowest_mixture_of_other_formulas": [{"formula": "LaCu", "space_group": "Pnma", "share_of_atoms": 0.833, "formation_energy_eV_per_atom": -0.162, "structure_is_from": "the Materials Project"}, {"formula": "LaAl", "space_group": "Cmcm", "share_of_atoms": 0.167, "formation_energy_eV_per_atom": -0.466, "structure_is_from": "the Materials Project"}], "energy_above_that_mixture_meV_per_atom": 61}, "structure": {"cell": {"a": 5.089, "b": 15.623, "c": 7.455}, "sites": [["La", "4k", 0, 0, 0.2309], ["La", "8n", 0, 0.3275, 0.2531], ["Cu", "2b", 0.5, 0, 0], ["Cu", "4i", 0, 0.1678, 0], ["Cu", "4j", 0, 0.1444, 0.5], ["Al", "2c", 0.5, 0, 0.5]], "relaxed_in": "r²SCAN", "before_relaxation": {"source": "a calculated one from the Alexandria database", "space_group": "Cmmm", "cell": {"a": 5.142, "b": 15.675, "c": 7.423}, "sites": [["La", "4k", 0, 0, 0.2341], ["La", "8n", 0, 0.3282, 0.2527], ["Cu", "2b", 0.5, 0, 0], ["Cu", "4i", 0, 0.1672, 0], ["Cu", "4j", 0, 0.1478, 0.5], ["Al", "2c", 0.5, 0, 0.5]]}}, "notes_on_the_results": {"notes": ["No lower state came from starting with parallel or opposed spins."]}, "run_times": {"relaxation_and_ground_state": ["The learned potential PET-MAD, first guess at the structure, which DFT may not use (12 atoms): 10 s on 4 vCPUs (Intel Xeon).", "r²SCAN single point, 2 runs (12 atoms): 20 s (144 k-points, light settings) and 28 s (45 k-points, spin-polarised) on 4 vCPUs.", "r²SCAN single point, 10 runs (12 atoms): from 12 s to 23 s (both of those: 144 k-points, spin-polarised, light settings) on 16 vCPUs, summing to 2.6 min.", "r²SCAN relaxation (12 atoms, 144 k-points, 5 steps): 13 s on 16 vCPUs (AMD EPYC).", "r²SCAN single point with band energies (12 atoms, 160 k-points, bands at 134 k-points): 15 s on 16 vCPUs (AMD EPYC).", "Together these used 53 vCPU-minutes."]}}